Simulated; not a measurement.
{"material": "amorphous SiO₂/largely crystalline HfO₂ with an oxide layer of 50% Dy and 50% Y", "family": "dipole layers between amorphous silica and largely crystalline hafnia", "design": {"dopant": "Dy", "codopant": "Y", "share": 50}, "added_cations_1e14_per_cm2": {"Dy": 3.63, "Y": 3.63}, "method": "Learned potentials made this structure. NEP89 quenched the two films, and PET-MAD relaxed them, and then, with every mass set to 25 u, melted the middle of the stack at 5000 K, held it at 3200 K for 4.5 ps, cooled it to 1400 K in 9 ps and then to 100 K, and relaxed it. r²SCAN in our DFT code at 500 eV (PAW, Γ point, dipole correction) then relaxed it for up to 12 steps, towards 0.12 eV/Å. Atoms tagged 0 stayed where the potentials put them, and those tagged 2 moved as one body. The undoped stacks' and crystalline oxides' values were calculated beforehand in our DFT code, with the same PAW files. A threshold shift is the vacuum step of a blank, which is the same stack with a layer of HfO₂, less this stack's. The learned potential is poor for open 4f shells, so it melted Y in place of Dy, and only the DFT relaxation tells the two apart. There Dy is trivalent, with its 4f electrons held in the core, so their levels are left out of the gap.", "check_against_measurements": "This method missed its check: for six elements, differences between mean shifts were 0.32 V off, where 0.25 was allowed and predicting no change gives 0.44. That supports a large change's direction, and not its size. The other quantities are unchecked. Measured with Dy alone, in other stacks: about −0.25 V from a 1 nm cap, of which an unknown share reached the interface (Van Elshocht et al., Journal of Vacuum Science and Technology B 27, 209, 2009). Measured with Y alone, in other stacks: −0.14 V for 0.1 nm of its oxide, and −0.22 V for 0.7 nm (Zheng et al., IEEE Transactions on Electron Devices, 2022).", "limits": "There is no silicon channel, gate metal or fixed charge, and the layer was put at the interface by hand. The potentials have no explicit long-range electrostatics. PET-MAD's energies favour large dipoles more than r²SCAN's do, so it probably exaggerates differences between layers. The slab's free faces can set its gap. The melt's height is fixed by an assumed volume for each oxide, which the added thickness mostly repeats.", "note": "This is one small glass. Its step scatters from glass to glass by 0.6 to 1.2 V, depending on the layer, so only the mean of many is a prediction. A state's shares are as our DFT code divides it among the atoms, and another division would give other shares.", "caution": "Some of these results are doubtful; see the notes after them.", "zero_of_the_shifts": "The blank only adds HfO₂ to HfO₂, which should shift nothing, yet its vacuum step lies 0.26 ± 0.05 V from that of the stack with no layer, for an unknown cause. So the zero of these shifts is unsure by about that much, and those from the blank were mostly more negative than the measured ones.", "threshold_shift_of_all_cells_V": {"mean": -0.301, "standard_error": 0.07, "cells": 128, "mean_from_the_stack_with_no_layer": -0.036}, "r2SCAN": {"vacuum_step_hafnia_less_silica_eV": -1.363, "slab_gap_eV": 3.891, "highest_filled_state_shares": {"Si": 0.0, "O": 0.96, "Hf": 0.04, "Dy": 0.0, "Y": 0.0}, "lowest_empty_state_shares": {"Si": 0.02, "O": 0.5, "Hf": 0.37, "Dy": 0.06, "Y": 0.05}, "threshold_shift_V": -0.117, "largest_force_left_eV_per_angstrom": 0.072, "dopants": {"Dy": {"effective_coordination_number": 5.14, "oxygen_bond_angstrom": 2.248, "share_of_its_oxygens_on_Si": 0.11, "share_of_its_oxygens_on_Hf": 0.89}, "Y": {"effective_coordination_number": 5.26, "oxygen_bond_angstrom": 2.254, "share_of_its_oxygens_on_Si": 0.35, "share_of_its_oxygens_on_Hf": 0.75}}, "Si_O_Si_bridges": 43, "oxygens_on_one_Si": 10, "O_O_bonds": 0}, "structure_from_the_learned_potentials": {"cell_angstrom": [10.5, 10.5, 29.0], "elements": "Si O Si O O O O O O Si O O Si O O O Si O O O Si O O O Si O O O O O Si O Si Si Si Si Si Si O O O O O Si Si O O O Si O O Si O Si Si O O Si O Si O O O O Si O O O O O Si O O Hf O O O O O O O O Hf Hf O Hf O O Hf O O O O O O O O O Hf Hf Hf Hf Hf Hf Hf O Hf O O O O O Hf Hf Hf Hf O O O Hf O O O Hf O O O Hf O O O O O Hf Hf O O O O Hf O Hf O O Dy Y O Dy Dy O O O O Dy Y O Y O O O O O Y O", "tags": "00101001100001000111111100000101000011100011011011010110011001000110111021122122111211212121211222121211122111121121221122221122221212211212122111111111111111111111", "positions_angstrom": [[4.132, 8.754, 5.81], [2.688, 8.373, 5.108], [10.355, 8.926, 12.294], [7.721, 10.191, 6.171], [8.783, 8.545, 11.937], [3.812, 10.216, 6.418], [1.936, 1.716, 5.928], [3.894, 3.106, 9.976], [7.443, 6.987, 15.956], [5.612, 3.394, 6.522], [0.353, 2.418, 8.018], [10.269, 0.332, 6.524], [8.254, 7.881, 8.345], [9.071, 2.597, 10.214], [8.756, 3.938, 7.78], [3.432, 5.638, 8.228], [9.342, 2.672, 8.611], [2.031, 1.351, 10.738], [1.475, 5.851, 12.402], [6.469, 2.869, 10.551], [4.122, 8.122, 11.214], [5.559, 5.192, 10.243], [5.583, 8.871, 11.002], [1.386, 6.145, 9.729], [0.407, 1.832, 6.48], [3.043, 1.366, 8.198], [9.001, 9.326, 8.328], [4.945, 4.82, 6.098], [0.233, 7.231, 5.429], [0.736, 8.148, 11.19], [9.237, 6.753, 5.868], [3.452, 7.842, 9.761], [8.638, 3.799, 6.153], [2.546, 6.866, 8.853], [3.883, 5.871, 6.673], [1.753, 7.31, 5.955], [0.727, 6.498, 11.163], [5.797, 10.439, 11.26], [4.56, 0.677, 10.49], [9.83, 2.774, 5.652], [2.514, 5.866, 5.778], [5.71, 3.415, 8.126], [0.55, 2.594, 12.671], [1.392, 1.25, 12.234], [7.04, 8.724, 5.952], [5.5, 4.488, 12.859], [7.951, 2.05, 12.551], [8.46, 1.379, 8.134], [5.378, 3.69, 9.685], [0.062, 8.205, 13.742], [4.424, 7.41, 6.698], [8.349, 7.101, 11.279], [5.634, 8.903, 5.148], [5.681, 5.671, 11.812], [7.73, 1.977, 10.939], [9.16, 6.843, 7.491], [8.917, 5.226, 5.44], [3.36, 1.58, 9.813], [7.865, 7.342, 9.772], [3.354, 1.25, 6.629], [6.888, 8.104, 7.473], [9.631, 6.099, 11.249], [7.098, 3.296, 5.856], [4.581, 2.198, 6.118], [8.854, 0.055, 7.284], [2.48, 1.099, 13.436], [5.879, 0.218, 12.942], [1.863, 7.658, 7.575], [7.135, 6.402, 12.075], [4.497, 6.756, 12.011], [6.592, 10.301, 14.425], [8.114, 7.74, 5.205], [9.172, 1.574, 23.838], [9.172, 7.819, 15.208], [7.699, 4.888, 20.279], [6.363, 1.572, 23.888], [9.173, 5.077, 23.835], [10.198, 8.929, 16.471], [1.433, 3.323, 22.076], [3.928, 8.573, 23.839], [2.505, 7.905, 15.298], [10.479, 8.547, 20.207], [1.834, 8.876, 16.979], [10.467, 10.321, 23.464], [9.176, 0.106, 18.672], [3.849, 4.354, 16.765], [3.923, 1.579, 23.834], [2.51, 5.255, 20.079], [7.8, 1.574, 22.365], [7.109, 9.573, 17.507], [3.964, 6.822, 21.879], [7.899, 3.058, 17.863], [9.178, 8.575, 23.838], [10.47, 4.602, 19.523], [8.268, 3.858, 14.59], [3.92, 5.077, 23.839], [6.362, 5.072, 23.889], [3.958, 3.33, 21.879], [5.87, 2.402, 17.527], [5.217, 6.823, 23.465], [7.322, 6.755, 19.753], [2.551, 5.074, 22.363], [8.869, 3.248, 19.7], [0.145, 6.707, 19.597], [3.476, 6.92, 19.21], [6.683, 3.324, 22.075], [10.47, 6.823, 23.46], [10.204, 1.668, 15.377], [7.78, 1.628, 20.281], [8.029, 9.532, 14.587], [6.002, 4.268, 16.176], [9.209, 3.322, 21.881], [9.427, 2.518, 13.772], [1.701, 3.363, 19.513], [7.8, 5.074, 22.364], [0.225, 10.481, 19.96], [9.212, 10.322, 21.881], [1.113, 5.074, 23.886], [5.586, 7.037, 18.976], [7.303, 10.356, 19.346], [1.112, 1.572, 23.892], [6.369, 8.575, 23.89], [6.686, 10.322, 22.073], [5.212, 3.324, 23.462], [5.556, 0.805, 18.788], [5.392, 9.41, 15.07], [6.688, 6.825, 22.078], [5.22, 10.322, 23.463], [1.436, 10.324, 22.076], [3.962, 10.32, 21.882], [2.891, 8.495, 20.301], [9.212, 6.825, 21.878], [1.53, 10.247, 18.534], [2.555, 8.575, 22.365], [2.549, 1.574, 22.365], [2.489, 1.616, 20.264], [3.929, 6.225, 17.266], [1.439, 6.825, 22.071], [10.009, 6.026, 15.461], [10.463, 3.322, 23.465], [7.567, 8.641, 20.305], [7.804, 8.574, 22.366], [1.119, 8.572, 23.888], [3.743, 8.781, 17.867], [3.606, 10.403, 19.485], [5.619, 8.016, 16.821], [7.233, 0.444, 10.674], [1.536, 6.12, 14.462], [2.06, 2.081, 15.514], [2.601, 4.322, 15.164], [4.437, 2.312, 15.994], [2.171, 3.292, 17.608], [0.25, 0.02, 12.313], [8.171, 4.991, 16.436], [3.35, 9.631, 14.161], [1.532, 7.135, 18.264], [8.889, 0.233, 16.503], [6.965, 1.185, 15.271], [8.895, 6.622, 18.55], [0.038, 2.101, 19.672], [2.328, 0.006, 15.944], [4.744, 3.565, 18.465], [6.093, 3.119, 14.289], [3.22, 9.013, 12.169]]}, "structure_after_r2SCAN": {"cell_angstrom": [10.5, 10.5, 29.0], "elements": "Si O Si O O O O O O Si O O Si O O O Si O O O Si O O O Si O O O O O Si O Si Si Si Si Si Si O O O O O Si Si O O O Si O O Si O Si Si O O Si O Si O O O O Si O O O O O Si O O Hf O O O O O O O O Hf Hf O Hf O O Hf O O O O O O O O O Hf Hf Hf Hf Hf Hf Hf O Hf O O O O O Hf Hf Hf Hf O O O Hf O O O Hf O O O Hf O O O O O Hf Hf O O O O Hf O Hf O O Dy Y O Dy Dy O O O O Dy Y O Y O O O O O Y O", "tags": "00101001100001000111111100000101000011100011011011010110011001000110111021122122111211212121211222121211122111121121221122221122221212211212122111111111111111111111", "positions_angstrom": [[4.132, 8.754, 5.81], [2.688, 8.373, 5.108], [10.352, 9.029, 12.191], [7.721, 10.191, 6.171], [8.773, 8.626, 11.876], [3.812, 10.216, 6.418], [1.936, 1.716, 5.928], [3.886, 3.188, 9.96], [7.492, 7.124, 15.797], [5.612, 3.394, 6.522], [0.353, 2.418, 8.018], [10.269, 0.332, 6.524], [8.254, 7.881, 8.345], [9.076, 2.635, 10.21], [8.756, 3.938, 7.78], [3.432, 5.638, 8.228], [9.342, 2.672, 8.611], [2.012, 1.42, 10.647], [1.522, 5.98, 12.356], [6.475, 2.979, 10.551], [4.116, 8.214, 11.16], [5.557, 5.29, 10.176], [5.577, 8.957, 10.925], [1.365, 6.164, 9.71], [0.407, 1.832, 6.48], [3.043, 1.366, 8.198], [9.001, 9.326, 8.328], [4.945, 4.82, 6.098], [0.233, 7.231, 5.429], [0.705, 8.233, 11.079], [9.237, 6.753, 5.868], [3.451, 7.868, 9.725], [8.638, 3.799, 6.153], [2.546, 6.866, 8.853], [3.883, 5.871, 6.673], [1.753, 7.31, 5.955], [0.723, 6.581, 11.133], [5.798, 10.52, 11.193], [4.564, 0.772, 10.456], [9.83, 2.774, 5.652], [2.514, 5.866, 5.778], [5.71, 3.415, 8.126], [0.541, 2.728, 12.509], [1.368, 1.357, 12.129], [7.04, 8.724, 5.952], [5.432, 4.566, 12.754], [7.925, 2.132, 12.527], [8.46, 1.379, 8.134], [5.371, 3.768, 9.665], [0.099, 8.331, 13.638], [4.424, 7.41, 6.698], [8.344, 7.155, 11.275], [5.634, 8.903, 5.148], [5.661, 5.77, 11.746], [7.714, 2.052, 10.911], [9.16, 6.843, 7.491], [8.917, 5.226, 5.44], [3.364, 1.66, 9.78], [7.863, 7.333, 9.763], [3.354, 1.25, 6.629], [6.888, 8.104, 7.473], [9.635, 6.166, 11.289], [7.098, 3.296, 5.856], [4.581, 2.198, 6.118], [8.854, 0.055, 7.284], [2.456, 1.235, 13.324], [5.886, 0.322, 12.864], [1.863, 7.658, 7.575], [7.119, 6.47, 12.067], [4.501, 6.868, 11.979], [6.647, 10.437, 14.329], [8.114, 7.74, 5.205], [9.242, 1.747, 23.64], [9.228, 7.975, 15.113], [7.777, 5.06, 20.08], [6.433, 1.745, 23.69], [9.243, 5.25, 23.638], [10.28, 9.113, 16.331], [1.503, 3.496, 21.879], [3.998, 8.746, 23.641], [2.591, 8.112, 15.161], [10.531, 8.71, 20.013], [1.901, 9.066, 16.83], [10.537, 10.494, 23.267], [9.247, 0.279, 18.509], [3.925, 4.494, 16.596], [3.993, 1.752, 23.636], [2.565, 5.427, 19.894], [7.871, 1.747, 22.167], [7.197, 9.692, 17.348], [4.034, 6.995, 21.681], [7.972, 3.199, 17.672], [9.249, 8.748, 23.641], [10.527, 4.769, 19.334], [8.337, 4.041, 14.431], [3.99, 5.25, 23.642], [6.432, 5.245, 23.692], [4.028, 3.503, 21.681], [5.943, 2.537, 17.341], [5.287, 6.996, 23.267], [7.408, 6.925, 19.553], [2.622, 5.247, 22.165], [8.935, 3.413, 19.509], [0.232, 6.872, 19.404], [3.552, 7.089, 19.027], [6.753, 3.497, 21.878], [10.54, 6.996, 23.263], [10.264, 1.843, 15.241], [7.84, 1.802, 20.091], [8.092, 9.684, 14.458], [6.08, 4.419, 16.026], [9.279, 3.495, 21.684], [9.459, 2.667, 13.65], [1.758, 3.527, 19.347], [7.87, 5.247, 22.167], [0.298, 10.649, 19.791], [9.282, 10.495, 21.683], [1.184, 5.247, 23.688], [5.659, 7.178, 18.81], [7.378, 10.516, 19.168], [1.183, 1.745, 23.694], [6.44, 8.748, 23.693], [6.757, 10.495, 21.875], [5.283, 3.497, 23.265], [5.636, 0.942, 18.59], [5.451, 9.554, 14.974], [6.758, 6.998, 21.88], [5.29, 10.495, 23.265], [1.506, 10.497, 21.879], [4.033, 10.493, 21.684], [2.957, 8.66, 20.118], [9.283, 6.998, 21.681], [1.619, 10.414, 18.392], [2.626, 8.748, 22.167], [2.619, 1.747, 22.168], [2.56, 1.787, 20.076], [4.007, 6.367, 17.084], [1.509, 6.998, 21.873], [10.08, 6.198, 15.376], [10.533, 3.495, 23.267], [7.624, 8.805, 20.117], [7.875, 8.747, 22.168], [1.19, 8.745, 23.69], [3.814, 8.921, 17.718], [3.685, 10.573, 19.311], [5.663, 8.134, 16.655], [7.232, 0.528, 10.614], [1.606, 6.307, 14.4], [2.09, 2.264, 15.372], [2.631, 4.479, 15.035], [4.508, 2.481, 15.8], [2.23, 3.424, 17.447], [0.221, 0.132, 12.206], [8.24, 5.145, 16.287], [3.426, 9.83, 14.045], [1.61, 7.302, 18.073], [8.953, 0.398, 16.362], [7.019, 1.321, 15.174], [8.981, 6.801, 18.356], [0.102, 2.264, 19.497], [2.44, 0.207, 15.841], [4.797, 3.68, 18.284], [6.157, 3.248, 14.144], [3.21, 9.132, 12.08]]}, "notes_on_the_results": {"known_limit": "Where our DFT code holds a lanthanide's 4f shell in the core, it uses pslibrary's PAW files with an added f projector. That projector was set by agreement with VASP, so a repeat in VASP isn't wholly independent. "}, "run_times": ["melt and quench of 2 cells with the learned potential PET-MAD, 64 runs (164 atoms): 2,441 to 5,552 s each on 4 vCPUs (AMD EPYC, Intel Xeon).", "r²SCAN relaxation in our DFT code, 128 runs (164 atoms): 108 to 2,228 s each on 16 vCPUs (AMD EPYC, Intel Xeon).", "HSE06 single point in our DFT code, 4 runs (164 atoms): 458 to 1,429 s each on 16 vCPUs (AMD EPYC, Intel Xeon)."]}